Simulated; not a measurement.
{"formula": "BaSrPdAg", "space_group": "F-43m", "property": "relaxed structure and formation energy", "method": {"name": "r²SCAN", "program": "dft", "known_error": "On alloys and other crystals with few anions or none in our tests, it missed measured formation enthalpies by 0.05 eV per atom and volumes by 1.5% on average. Its competing phases and elements may have used any of our builds. Put on one zero, their energies agreed within 0.13 meV per atom in nine of ten, but about one magnetic run in fifty ended in another state."}, "notes": ["A learned potential took the relaxation's first steps, and DFT finished it. No distortion of lower symmetry was looked for, except any that an order of spins or orbitals brings, so the crystal may be unstable against one.", "The hull is built from a list of measured and predicted phases of these elements, in the same method. Most of those were relaxed by a learned potential and then loosely by DFT, which in a few left the potential's cell as it was.", "In our tests the cohesive energies of 22 transition metals missed by 0.4 eV per atom on average, and a compound carries its elements' errors in proportion.", "The states at the Fermi level are averaged over about 0.1 eV.", "Our list of phases has no other structure of this formula, so none was compared."], "values": {"formation_energy_eV_per_atom": -0.364, "energy_above_hull_meV_per_atom": 82, "cohesive_energy_eV_per_atom": 3.06, "band_gap_eV": 0.0, "states_at_fermi_level_per_eV_per_atom": 0.56, "unenhanced_sommerfeld_coefficient_mJ_per_K2_per_mol_of_atoms": 1.32, "density_g_per_cm3": 6.2, "volume_Å3_per_atom": 29.41, "magnetic_order": "none", "dimensions_of_bonding": 3, "is_polar": false, "nearest_neighbours_Å": {"Ba–Ag": 3.37, "Ba–Pd": 3.37, "Sr–Pd": 3.37}, "neighbours": {"Ba": "4 Pd at 3.37 Å, 4 Ag at 3.37 Å and 6 Sr at 3.89 Å", "Sr": "4 Pd at 3.37 Å, 4 Ag at 3.37 Å and 6 Ba at 3.89 Å", "Pd": "4 Sr at 3.37 Å and 4 Ba at 3.37 Å", "Ag": "4 Ba at 3.37 Å and 4 Sr at 3.37 Å"}, "shortest_distances_of_other_pairs_Å": {"Pd–Ag": 3.89}, "lowest_mixture_of_other_formulas": [{"formula": "Sr2PdAg", "space_group": "P2_1/m", "share_of_atoms": 0.5, "formation_energy_eV_per_atom": -0.463, "structure_is_from": "OQMD"}, {"formula": "BaAg", "space_group": "Pnma", "share_of_atoms": 0.25, "formation_energy_eV_per_atom": -0.267, "structure_is_from": "the Materials Project"}, {"formula": "BaPd", "space_group": "P6_3/mmc", "share_of_atoms": 0.25, "formation_energy_eV_per_atom": -0.589, "structure_is_from": "the Materials Project"}], "energy_above_that_mixture_meV_per_atom": 82}, "structure": {"cell": {"a": 7.778}, "sites": [["Ba", "4a", 0, 0, 0], ["Sr", "4b", 0.5, 0.5, 0.5], ["Pd", "4c", 0.25, 0.25, 0.25], ["Ag", "4d", 0.75, 0.75, 0.75]], "relaxed_in": "r²SCAN", "before_relaxation": {"source": "a calculated one from the Alexandria database", "space_group": "F-43m", "cell": {"a": 7.846}, "sites": [["Ba", "4a", 0, 0, 0], ["Sr", "4b", 0.5, 0.5, 0.5], ["Pd", "4c", 0.25, 0.25, 0.25], ["Ag", "4d", 0.75, 0.75, 0.75]]}}, "notes_on_the_results": {"notes": ["The formation energy is relative to bcc Ba, fcc Sr (ferromagnetic in r²SCAN, unlike the real metal; the moments lower that metal by about 8 meV per Sr atom), fcc Pd (ferromagnetic in r²SCAN, unlike the real metal; the moments lower that metal by about 10 meV per Pd atom) and fcc Ag.", "No lower state came from starting with parallel spins."]}, "run_times": {"relaxation_and_ground_state": ["The learned potential PET-MAD, first guess at the structure, which DFT may not use (4 atoms): 20 s on 4 vCPUs (AMD EPYC).", "r²SCAN single point, 4 runs (4 atoms): from 8 s (7×7×7 k-mesh, light settings) to 16 s (5×5×5 k-mesh, spin-polarised) on 4 vCPUs (Intel Xeon), summing to 47 s.", "r²SCAN relaxation, 2 runs (4 atoms, 4 steps): 15 s (7×7×7 k-mesh) and 33 s (12×12×12 k-mesh) on 4 vCPUs (Intel Xeon).", "r²SCAN single point with band energies (4 atoms, 7×7×7 k-mesh, bands at 72 k-points): 21 s on 4 vCPUs (Intel Xeon).", "Together these used 9.1 vCPU-minutes."]}}